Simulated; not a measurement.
{"formula": "Cu2Al2SeS3", "space_group": "C2", "property": "point defect", "of": {"defect": "Si on Al's site"}, "method": {"name": "r²SCAN supercell at one k-point, searched from several starting structures in PBEsol, corrected for its size, and set against HSE06's band edges", "program": "VASP 6.6.1, with our DFT code for the band edges and the permittivity, and pydefect 0.10.1 for the correction", "known_error": "Twenty donors' levels were 0.15 eV from measured ones on average, but the seven deeper than 0.1 eV were 0.4 off and the worst 1.4; formation energies were 0.5 eV off for Schottky and Frenkel pairs, nearly all in halides, and a like calculation of neutral oxygen vacancies was 0.8 eV off."}, "notes": ["Charges from +1 to −3 were calculated, in a supercell of 48 atoms whose images lie 10.0 Å apart. There, at one mean-value k-point, away from Γ, VASP relaxed 19 defect structures with PBEsol, and then, with r²SCAN, the best at each charge that the defect held. A relaxation stops, often at its first step in the second functional, once it is predicted to gain under 4 meV more in the first or 8 meV in the second, and that gain is counted. One that runs out of steps may have up to 50 meV left. The size correction (after Kumagai and Oba) uses a static permittivity of 8.1 to 8.4 by axis.", "The remaining notes are on the crystal's structure and ground state.", "r²SCAN puts Cu's and Ag's filled d levels too high, so such a compound's gap is typically 0.6 to 1.1 eV too narrow, and can close."], "caution": "Some of these results are doubtful; see the notes after them.", "values": {"host_band_gap_eV": 2.85, "stable_charges": null, "transition_levels": [{"charges": "+1/0", "above_valence_band_eV": null, "below_conduction_band_eV": null}, {"charges": "0/-1", "above_valence_band_eV": null, "below_conduction_band_eV": null}], "formation_energy_with_fermi_level_at_valence_band_top_eV": {"+1": -0.41, "0": null, "-1": 3.96, "-2": 6.99, "-3": 9.96}, "formation_energy_with_fermi_level_in_mid_gap_eV": null, "growth_for_these_energies": {"favours_the_defect": "most", "chemical_potentials_from_elements_at_0_K_eV": {"Si": -0.3, "Al": -1.73}, "in_equilibrium_with": ["the phases into which the crystal would decompose, in its place", "solid CuAlS₂ from the Materials Project", "solid Cu₄Si from our own calculations", "solid SiSe₂ from the Materials Project", "solid Cu₃SiSe₄ from OQMD"]}, "unpaired_electrons": {"+1": 0, "0": 1, "-1": 0}}, "structure": {"cell": {"a": 11.871, "b": 5.365, "c": 5.369, "beta": 116.57}, "sites": [["Cu", "4c", 0.1321, 0, 0.8676], ["Al", "4c", 0.1274, 0.5205, 0.3839], ["Se", "2a", 0, 0.2625, 0], ["S", "2b", 0, 0.7578, 0.5], ["S", "4c", 0.2501, 0.2652, 0.7413]], "relaxed_in": "r²SCAN", "starting_structure": "a calculated one from the Open Quantum Materials Database"}, "ground_state": {"method": "r²SCAN", "program": "our DFT code", "energy_above_hull_meV_per_atom": 5, "magnetic_order": "none"}, "notes_on_the_results": {"notes": ["Aligned by the mean electrostatic potential, HSE06's valence-band top lies 0.79 eV below r²SCAN's, and its conduction-band bottom 0.03 eV above r²SCAN's, whose gap is 2.03 eV with the supercell's settings. Unless it is said below, a deep level stays put while those edges move, so its depth changes by that edge's shift.", "The charges' crossing (+1/−1) lies 2.19 eV above the valence-band top.", "At a charge of +1, it has 3 S at 2.18 Å and 1 Se at 2.30 Å, where Al had 3 S at 2.27 Å and 1 Se at 2.38 Å. At a charge of −1, it has 3 S at 2.32 to 2.36 Å and 2 Cu at 2.56 to 2.80 Å, where Al had 3 S at 2.27 Å and 1 Se at 2.38 Å (of which 1 Se is now 3.47 Å away), and lies 1.3 Å off the site. At a charge of 0 the defect has the localised electron. 25% of its orbital is on one Si, with 39% in all on three S nearby. The Si's 3 bonds to S, of 2.18 Å, lengthen by between 0.13 and 0.15 Å, and its bond to Se, of 2.30 Å, lengthens by 0.10 Å.", "At a charge of −3 it or the atoms near it can rearrange, but the best such structure that was found misses being stable by 0.30 eV where it comes nearest: it has 2 Cu at 2.22 to 2.30 Å, 1 S at 2.23 Å and 1 Se at 2.57 Å, where Al had 3 S at 2.27 Å and 1 Se at 2.38 Å (of which 2 S are now 2.90 to 3.66 Å away), and lies 1.3 Å off the site, and one Cu atom has moved 2.4 Å towards the defect's site.", "These energies put the crystal 5 meV per atom above its competing phases of other formulas, which is within the functional's error, so it is taken as level with them, which narrows the chemical potentials' range or fixes them.", "The following capture's numbers are only for information, and aren't settled, since the energy of one of its two charges isn't. At a charge of 0 the defect can capture a hole from the valence-band top, which frees 1.95 eV. The atoms then move, by 3.4 amu^½ Å in mass-weighted distance, and give 0.67 eV to phonons, so the emission peaks at 1.28 eV. Of that relaxation, 0.06 eV is the correction for the cell's size, mostly for the ions' polarisation beyond it. The motion and its forces are only those within the cell. By the forces that set off that motion, the phonons' mean energy is 31 meV, and so the Huang–Rhys factor is 21. That makes the band 0.34 eV wide at half its height in the cold, and 0.47 eV at 300 K. The two states' parabolas cross 0.60 eV up, which is the classical barrier to capture without light. Any error in HSE06's gap passes into these energies.", "At a charge of 0 the electron is loosely trapped. In our tests such ones came out up to 1.1 eV deeper than in HSE06, so that charge's energy and levels aren't settled. That charge may be the lowest in mid-gap, so the energy there isn't settled.", "These numbers aren't settled, and are only for information. The charges that came out stable are +1, 0 and −1. With the Fermi level at the valence-band top, the formation energy came out at 1.54 eV at a charge of 0. A localised carrier's energy is from an orbital of the distorted cell without it, and moves with its band edge from r²SCAN to HSE06. Counted from the valence-band top, the runs put the level (+1/0) at 1.95 eV and the level (0/−1) at 2.42 eV. In mid-gap the formation energy came out at 1.01 eV.", "With the Fermi level less than 0.41 eV above the valence-band top its energy is below zero, so it would form until it had pushed the Fermi level back.", "The size correction reaches 1.7 eV, so the energy at a charge of −3 is less sure. Only the nearest neighbours are listed, so longer bonds may be left out. HSE06 often makes so wide a gap too narrow, by a few tenths of an eV or, in the widest, by over 2 eV, so levels may lie further from one edge or both than is given, and one just inside the true gap may be missed. The edges' error also passes into the formation energies of charged states, and of those with a shallow or localised carrier."]}, "run_times": {"this_property": ["Our DFT code, r²SCAN single point (8 atoms, 60 k-points): 7 s on 4 vCPUs (AMD EPYC).", "Our DFT code, HSE06 single point with band energies (8 atoms, 60 k-points, bands at 2 k-points): 55 s on 16 vCPUs (AMD EPYC).", "Our DFT code, r²SCAN single point with band energies (8 atoms, 128 k-points, bands at 4 k-points): 12 s on 4 vCPUs (AMD EPYC).", "Our DFT code, r²SCAN DFPT Γ-point phonons, permittivity and Born charges with their ground state (8 atoms, 96 k-points, further k-points of its own for the field's response): 36 s on 16 vCPUs (AMD EPYC).", "pydefect, finite-size charge corrections, 25 runs: 2 to 3 s each on 4 vCPUs (AMD EPYC), summing to 55 s.", "Its runs, timed or not, include those on the perfect crystal, and any on an element, but not those behind its hull of competing phases."]}}